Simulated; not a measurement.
{"formula": "Tl2HgNpCl6", "space_group": "R3", "property": "refractive index and optical absorption", "method": {"name": "r²SCAN+rVV10 by independent particles, moved to HSE06's gap, without excitons, local fields, phonons or spin–orbit coupling", "program": "dft", "known_error": "We have no test on magnets, and in our tests on 54 other crystals with direct gaps over 1.2 eV, it missed the refractive index measured below the gap by 3% on average."}, "notes": ["Spin–orbit coupling, which is left out, splits a partly filled f shell, and may change the gap and this spectrum markedly.", "The onsets share the error of HSE06's gap. We have no test on such magnets, and in our tests on four magnetic dioxides of actinides HSE06 missed the measured gap by 0.3 eV on average.", "The remaining notes are on the crystal's structure and ground state.", "A partly filled 5f shell has several states in r²SCAN, and a calculation can end in one that is up to 0.1 eV per atom above the lowest, with another gap and another ranking of the magnetic orders.", "The ground state's moments on neptunium are the spins alone, without the orbital moments that spin–orbit coupling brings. The real moments on neptunium, and their order, may be quite different, or they may vanish.", "r²SCAN puts the filled 5f levels of neptunium too high and the empty ones too low, so the real gap may be much wider than r²SCAN's, as it was by 1.5 to 2 eV in our tests of three dioxides.", "With spin–orbit coupling a gap in r²SCAN+rVV10 is usually too narrow, so it needn't be nearer the real one than the gap without.", "r²SCAN+rVV10 can choose the wrong magnetic order, or give one to a crystal that really has none."], "caution": "The crystal's structure or ground state is in some doubt; see the notes after the results.", "structure": {"cell": {"a": 7.278, "c": 23.024}, "sites": [["Tl", "3a", 0, 0, 0], ["Tl", "3a", 0, 0, 0.4609], ["Hg", "3a", 0, 0, 0.1492], ["Np", "3a", 0, 0, 0.6335], ["Cl", "9b", 0.0901, 0.765, 0.5672], ["Cl", "9b", 0.0983, 0.3398, 0.3656]], "relaxed_in": "r²SCAN+rVV10", "starting_structure": "a calculated one from the Alexandria database"}, "values": {"refractive_index_at_long_wavelengths": 1.89, "electronic_permittivity": 3.57, "refractive_index_at_589_nm": 1.95, "refractive_index_at_589_nm_by_polarisation": {"across c": 1.93, "along c": 2.01}, "birefringence_at_long_wavelengths": 0.068, "birefringence_at_589_nm": 0.082, "abbe_number": 16, "onset_of_direct_absorption_at_1_per_μm_eV": 2.79, "onset_above_band_gap_eV": 0.09, "onset_of_direct_absorption_at_10_per_μm_eV": 4.28, "direct_absorption_at_589_nm_per_μm": 0, "efficiency_of_an_ideal_solar_cell_0.5_μm_thick_by_direct_absorption_percent": 4.6}, "ground_state": {"method": "r²SCAN+rVV10", "program": "dft", "energy_above_hull_meV_per_atom": 104, "magnetic_order": "ferromagnetic", "kind_of_order_is_decided_in_this_method": false}, "notes_on_the_results": {"notes": ["Every transition is moved up by 1.00 eV, which makes the least direct gap 2.76 eV, as in HSE06. The band gap in HSE06 is 2.71 eV, and without phonons nothing is absorbed between the two.", "The transition across r²SCAN+rVV10's least direct gap, at Γ, is weak: its Kane energy 2|p|²/m is 0.04 eV, as a mean over polarisations (0.00 across c and 0.12 along c). The first transition at that point whose mean Kane energy is 1 eV or more lies 2.22 eV higher.", "The polarisations' onsets lie close together: their spread, from where one reaches 1 per μm to where all do, is 0.05 eV.", "Up to 10 eV, the mean ε₂, smoothed by 0.1 eV, has peaks of 0.29 at 3.2 eV, 0.89 at 4.4 eV, 5.8 at 6.1 eV and 5.1 at 7.1 eV.", "Sunlight (AM1.5G) offers 3.9 mA/cm² above the band gap of 2.71 eV, of which a film 500 nm thick on a mirror, with no reflection at its front, absorbs 2.1. With only the radiative loss of a perfect absorber with that gap, a film's efficiency would be 4.6%.", "In a magnet one shift for all transitions is crude, and those within an ion's own shell, which colour many such crystals, are missing. With Tl and Np, spin–orbit coupling could lower the edge by anything from almost nothing to about 1.2 eV, and no value from this spectrum is corrected for that. If p, d or f levels of Tl, Hg and Np form a band edge, spin–orbit coupling mixes them, which can brighten a weak or forbidden transition, though not one that parity forbids. r²SCAN+rVV10 misplaces the f levels of Np, so the transitions from or to them are unreliable.", "The remaining notes are on the crystal's structure and ground state.", "The crystal's relaxation moved far from the starting structure.", "The magnetic order is undecided, since the lowest states are too close to rank with confidence. The spins lie 7.3 Å or more apart and hardly couple, so they would be paramagnetic at all but the lowest temperatures.", "The gap depends on the order: in r²SCAN+rVV10 and on the same k-points, another state, with opposed spins and no net moment, has a gap that is 0.09 eV wider."]}, "run_times": {"this_property": ["HSE06 single point with band energies, 2 runs (10 atoms, 25 k-points, bands at 4 k-points, spin-polarised): 2.7 to 3.2 min each on 16 vCPUs.", "PBEsol+U single point, 3 runs (10 atoms, 2×2×2 k-mesh, spin-polarised): 9 to 65 s each on 4 vCPUs (Intel Xeon), summing to 89 s.", "PBEsol+U search for the lowest filling of the orbitals (10 atoms, 2×2×2 k-mesh, spin-polarised, light settings): 2.2 min on 4 vCPUs (Intel Xeon).", "r²SCAN+rVV10 single point with independent-particle optics, 2 runs (10 atoms, 128 k-points, spin-polarised): 57 s (1 k-point for the optics, 33 empty bands) and 5.9 min (73 empty bands, k·p interpolation between the k-points) on 16 vCPUs.", "Together these used 3.7 vCPU-hours."]}}